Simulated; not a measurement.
{"formula": "SrScNpO6", "space_group": "P-31c", "property": "orbital make-up of the electronic states", "method": {"name": "r²SCAN, with Löwdin's projections of the states", "program": "our DFT code", "known_error": "In our tests on 61 crystals, our DFT code and VASP agreed within 0.05 eV on a centre and 1 point on a share nine times in ten, but another choice of orbitals often changes a share by 10 to 60% of itself, and typically moves a centre by 0.1 eV, or by 0.3 for an early metal's d and 0.7 for a metal's p."}, "notes": ["Our DFT code projects the states on free atoms' orbitals, made orthogonal by Löwdin's method, and our own script averages over energy, so counts and shares are approximate.", "A shell's centre is the mean energy of the middle 80% of its filled states, over all its element's atoms, and its marks are the means around their 10% and 90% points. Its count includes its share of the bonds, so a formally empty shell has one too.", "What a shell has below the lowest energy that is counted, as in the 2s bands of N, O and F, is left out, so its count can be short.", "Energies are from the valence-band top, and states are counted down to −12 eV. A shell may have gaps between its marks, so its centre is a mean and needn't be a level. Weight in a distant band can pull a mark far out, and the centre too.", "In reality the 5f states of Np are much changed by spin–orbit coupling and by correlation, which are left out, so their figures are only a rough guide.", "The shares of the highest filled and the lowest empty state are means over any states that are degenerate with them. Those within 0.3 eV can differ, since a flatter band nearby can outweigh that state.", "The rest of the states lies in shells that aren't named, such as most elements' outer s, or in no orbital, as between the atoms. Most metals' empty p shells aren't projected on, so their neighbours' counts and shares take in part of that weight.", "The empty d shell of Sr is projected on for the shares, and not for the counts.", "The d shells of Sr, Sc and Np are wide enough to take in part of the neighbours' states, so their weight in the filled states can be too high.", "The remaining notes are on the crystal's structure and ground state.", "Where empty 5f levels set the gap, that in r²SCAN can be far narrower than a hybrid functional's, and we haven't tested it against measurement.", "With spin–orbit coupling a gap in r²SCAN is usually too narrow, so it needn't be nearer the real one than the gap without."], "structure": {"cell": {"a": 5.551, "c": 10.326}, "sites": [["Sr", "2b", 0, 0, 0], ["Sc", "2c", "1/3", "2/3", 0.25], ["Np", "2d", "2/3", "1/3", 0.25], ["O", "12i", 0.0127, 0.3777, 0.6458]], "relaxed_in": "r²SCAN", "starting_structure": "a calculated one from the Alexandria database"}, "values": {"filled_shells": {"Sc 3d": {"electrons_per_atom": 1.2, "centre_eV": -2.2, "lower_mark_eV": -3.5, "upper_mark_eV": -0.7}, "Np 6d": {"electrons_per_atom": 1.7, "centre_eV": -3.22, "lower_mark_eV": -3.7, "upper_mark_eV": -2.1}, "Np 5f": {"electrons_per_atom": 3.5, "centre_eV": -1.86, "lower_mark_eV": -2.9, "upper_mark_eV": -0.4}, "O 2p": {"electrons_per_atom": 4.7, "centre_eV": -1.93, "lower_mark_eV": -3.4, "upper_mark_eV": -0.4}}, "shares_within_0.3_eV_of_the_valence_band_top_percent": {"O 2p": 81, "Np 5f": 9, "Sr 4d": 1, "Sc 3d": 1, "the rest": 7}, "shares_within_0.3_eV_of_the_conduction_band_bottom_percent": {"Np 5f": 96, "O 2p": 4}, "shares_of_the_highest_filled_state_percent": {"O 2p": 89, "Np 5f": 6, "the rest": 6}, "shares_of_the_lowest_empty_state_percent": {"Np 5f": 98, "O 2p": 2}}, "ground_state": {"method": "r²SCAN", "program": "our DFT code", "energy_above_hull_meV_per_atom": 73, "magnetic_order": "none"}, "run_times": {"this_property": ["Our DFT code, r²SCAN single point with density of states, 2 runs (18 atoms, 75 k-points, 864-point k-mesh for the density of states): 15 to 20 s each on 16 vCPUs (AMD EPYC).", "Of these, the runs added for the analysis of the shells (methods run: r²SCAN) used 5.3 vCPU-minutes.", "Of these, the runs added for the analysis of the band edges (methods run: r²SCAN) used 4.0 vCPU-minutes.", "A calculation may also rest on runs that weren't added for it."]}}